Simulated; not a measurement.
{"formula": "C2H6KN4O4P", "space_group": "Fdd2", "property": "large polarons", "method": {"name": "r²SCAN+rVV10, by Fröhlich's model and Feynman's solution of it, from the band masses, the Born charges and the vibrations at Γ, with the response to a field in r²SCAN", "program": "dft", "known_error": "In our tests on six simple semiconductors and halides, the electrons' coupling lay within 20% of the value that follows from measurements in five (listed by Devreese, arXiv:cond-mat/0004497) and was half of it in CuCl (whose measured phonon we took from memory), and holes, edges of d or f bands and compounds of Pb, Bi or Po weren't tested."}, "notes": ["Masses are in electron masses, at the polar phonons' energy from each band edge, and α is the Fröhlich coupling. The model leaves out short-range forces, which can trap a carrier whatever its α.", "Here k is in the reciprocal vectors of the cell that is given.", "The remaining notes are on the crystal's structure and ground state.", "The gap in r²SCAN+rVV10 is typically 20 to 30% too narrow, by our tests."], "structure": {"cell": {"a": 10.336, "b": 12.542, "c": 10.842}, "sites": [["K", "8a", 0, 0, -0.0043], ["C", "16b", 0.0821, 0.1377, 0.7138], ["P", "8a", 0, 0, 0.3133], ["O", "16b", 0.0178, 0.3607, 0.28], ["O", "16b", 0.032, 0.1003, 0.245], ["N", "16b", 0.0981, 0.2987, 0.9497], ["N", "16b", 0.1219, 0.2288, 0.6562], ["H", "16b", 0.0281, 0.2941, 0.8848], ["H", "16b", 0.0669, 0.2939, 0.679], ["H", "16b", 0.1132, 0.4796, 0.2327]], "relaxed_in": "r²SCAN+rVV10", "starting_structure": "a calculated one from the Materials Project"}, "values": {"electron_frohlich_coupling": 12.0, "electron_polaron_binding_meV": null, "electron_polaron_mass_m_e": null, "hole_frohlich_coupling": null, "hole_polaron_binding_meV": null, "hole_polaron_mass_m_e": null, "mean_longitudinal_polar_phonon_meV": 54}, "ground_state": {"method": "r²SCAN+rVV10", "program": "dft", "energy_above_hull_meV_per_atom": 30, "magnetic_order": "none"}, "notes_on_the_results": {"notes": ["ε∞ is 2.55 and ε₀ is 5.24, and 1/ε∞ − 1/ε₀, as a mean over directions, is 0.201. The longitudinal polar modes that screen most lie between 15 and 200 meV. One mean stands for them only roughly.", "Electrons, at the zone-boundary point k = (0.5, 0.5, 0.5): the conductivity mass is 11, and α uses ⟨√m⟩² = 11. Summed over the polar modes, α is 11.98, and with a mean phonon of 53 meV the length √(ħ/2mω) is 2.6 Å. The polaron is bound by 968 meV, and its mass is 4600. With the band's anisotropy, the coupling adds to the polaron's mass, to first order, as α = 15.23 would in a round band. By direction and band, the masses run from about 3.7 to 100 or more, so one mass stands for them only roughly. The polaron's binding and mass count as no value, since so strongly coupled a carrier may well trap itself and hop, which a large polaron's model doesn't describe.", "Holes, at a point near k = (0, 0, 0.67): the conductivity mass is 16, and α uses ⟨√m⟩² = 13. Summed over the polar modes, α is 12.98, and with a mean phonon of 54 meV the length √(ħ/2mω) is 2.4 Å. The polaron is bound by 1110 meV, and its mass is 7200. By direction and band, the masses run from about 7.0 to 30 or more, so one mass stands for them only roughly. The polaron's binding and mass are unsure, since so strongly coupled a carrier may well trap itself and hop, which a large polaron's model doesn't describe. Many carriers would lie further from the edge than the band was followed, so the conductivity mass and the polaron's mass are rough. None of these numbers for the holes counts as a value, since in some directions their band turns back short of the energy at which its mass is fitted, so that the fitted masses jump from one direction to the next.", "Each band within 0.12 eV of an edge is calculated out to 0.4 Å⁻¹ from it, and interpolated smoothly between the calculated directions. The conductivity mass is from the carriers' mean squared speed in those bands, by Boltzmann's weights. Their kT is set to two fifths of the phonons' energy, so that a parabolic band's current would be carried at that energy.", "For the coupling and the range of masses, a band is taken as a parabola in each direction, which understates α and the polaron's mass where it flattens further out. Where it doesn't reach the phonons' energy, the parabola is fitted where it comes nearest to that, and is rough. In the coupling, a split-off band counts by its Boltzmann factor at 300 K, or is left out if it's over 0.04 eV away and flat in some direction. A polaron's mass is the conductivity mass times the factor that Feynman's whole solution gives for the ellipsoid that best fits its band."]}, "run_times": {"this_property": ["r²SCAN+rVV10 finite-difference Γ-point phonons with their ground state (36 atoms, 3×3×3 k-mesh): 3.5 min on 16 vCPUs (AMD EPYC).", "r²SCAN DFPT permittivity and Born charges with their ground state (36 atoms, 3×3×3 k-mesh, further k-points of its own for the field's response): 13 s on 16 vCPUs (AMD EPYC).", "r²SCAN+rVV10 single point with band energies, 2 runs (36 atoms, 3×3×3 k-mesh): 35 s (bands at 189 k-points) and 41 s (bands at 106 k-points) on 16 vCPUs (Intel Xeon).", "r²SCAN+rVV10 single point with band energies (36 atoms, 3×3×3 k-mesh, bands at 1 k-point): 23 s on 4 vCPUs (Intel Xeon).", "Together these used 82 vCPU-minutes."]}}